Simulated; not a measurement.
{"formula": "MgTi0.875Ge0.125O3", "space_group": "R-3", "property": "random alloy", "of": {"alloy": "MgTi1-xGexO3", "x": 0.125}, "method": {"name": "r²SCAN on a special quasirandom cell of 120 atoms, at 0 K and without the entropy of mixing; the gap is HSE06's without spin–orbit coupling, self-consistent on one k-point, plus what a dense mesh adds in the end members, and with degenerate band edges averaged", "program": "The DFT code, and icet 4.0 for the arrangement"}, "notes": ["In our tests two codes' mixing energies differed by up to 1.3 meV per atom, which here would be 0.06 eV in the interaction parameter.", "The cell holds only 3 Ge atoms, so it is a rough stand-in for a random alloy.", "The distances are means over each shared site's 6 nearest atoms.", "Coordinates of k are in the reciprocal axes of the conventional cell."], "caution": "Some of these results are doubtful; see the notes after them.", "structure": {"cell": {"a": 5.042, "c": 13.853}, "sites": [["Mg", "6c", 0, 0, 0.1448], [{"Ti": 0.875, "Ge": 0.125}, "6c", 0, 0, 0.3549], ["O", "18f", 0.018, 0.3725, 0.9204]], "relaxed_in": "r²SCAN", "starting_structure": "one between the relaxed MgTiO3 and MgGeO3, both begun in the structure of MgTiO3, which is a measured one from the Crystallography Open Database"}, "values": {"band_gap_eV": 5.28, "band_gap_with_spin_orbit_eV": 5.27, "gap_type": null, "bowing_at_this_x_eV": null, "end_members_gaps_in_this_structure_eV": {"MgTiO3": 5.31, "MgGeO3": 5.94}, "mixing_energy_meV_per_atom": 5.9, "interaction_parameter_eV_per_shared_site": 0.27, "formation_energy_eV_per_atom": -3.123, "density_g_per_cm3": 4.03, "volume_Å3_per_atom": 10.17, "volume_above_vegards_law_percent": 0.0, "mean_nearest_neighbour_distances_Å": {"Ti–O": 1.98, "Ge–O": 1.92}}, "ground_state": {"method": "r²SCAN", "program": "dft", "energy_above_hull_meV_per_atom": 6}, "notes_on_the_results": {"notes": ["The conduction bottom has only 49% of its weight near k = (0.17, 0.33, 0.46), unlike an end member's, so the gap counts as neither direct nor indirect. It may be narrower in a larger cell.", "The bowing has no value, since a band edge is unlike the end members'. Taken as they stand, the gaps would give 3.72 eV.", "That figure is of the gap from Γ to near k = (0.17, 0.33, 0.46), which is 5.31 eV in MgTiO3 and 8.34 in MgGeO3.", "The structure is the supercell's average, in MgTiO3's symmetry, and the atoms lie up to 0.07 Å from its sites. A learned potential took the relaxation's first steps, and DFT finished it.", "The formation energy is relative to hcp Mg, diamond Ge, ω-Ti (lower in r²SCAN than its usual form) and O₂ molecules."], "on_the_method": {"known_error": "In our tests on 35 oxides of early transition metals to which it gave over 4 eV, HSE06's gap was always wider than the measured one, mostly an edge of absorption, by 1.0 eV on average."}}, "run_times": {"this_property": ["r²SCAN single point, 7 runs (10 atoms): from 6 s to 10 s (both of those: 432 k-points) on 4 vCPUs (AMD EPYC), summing to 61 s.", "r²SCAN relaxation, 4 runs (10 atoms): from 4 s to 11 s (both of those: 98 k-points, 6 steps) on 4 vCPUs, summing to 30 s.", "r²SCAN relaxation (120 atoms, 2×2×2 k-mesh, 4 steps): 64 s on 16 vCPUs (AMD EPYC).", "r²SCAN single point with band energies, 7 runs (10 atoms): from 5 s (98 k-points, bands at 92 k-points) to 13 s (98 k-points, bands at 30 k-points) on 4 vCPUs, summing to 54 s.", "r²SCAN single point with band energies (120 atoms, 1 k-point, bands at 13 k-points): 50 s on 16 vCPUs (AMD EPYC).", "The learned potential PET-MAD, first guess at the structure, which DFT may not use (10 atoms): 11 s on 4 vCPUs (AMD EPYC).", "The learned potential PET-MAD, relaxations of the shaken end members, with the choice of their supercell (120 atoms): 35 s on 4 vCPUs (Intel Xeon).", "HSE06 single point with band energies, 4 runs (10 atoms, bands at 5 k-points): from 10 s to 16 s (both of those: 4×4×4 k-mesh) on 16 vCPUs (AMD EPYC), summing to 54 s.", "icet and the learned potential PET-MAD, search for a special quasirandom structure, and its relaxation to start DFT from (120 atoms): 62 s on 4 vCPUs (AMD EPYC).", "r²SCAN+SOC single point with band energies, 2 runs (10 atoms, 12 k-points, bands at 5 k-points): 9 s each on 4 vCPUs (AMD EPYC).", "HSE06 single point with unfolded bands (120 atoms, 1 k-point, bands at 5 k-points): 29 min on 16 vCPUs (AMD EPYC).", "Together these used 8.7 vCPU-hours.", "Its runs, timed or not, include those on its pure end members."]}}